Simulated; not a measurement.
{"formula": "CdGa2Se4", "space_group": "I-4", "property": "surface energy and band edges", "of": {"face": "(1 1 2)", "terminations": ["CdGa2, with Se at 0.61 Å beneath it as cut", "Se, with 2 Se at 0.11 Å beneath it as cut"]}, "method": {"name": "r²SCAN+rVV10 on a slab", "program": "dft"}, "notes": ["The cut breaks 3.6 Ga–Se (2.41 to 2.42 Å) and 1.8 Cd–Se (2.64 Å) bonds per nm², for the two new faces together.", "The slab's two sides differ, so its energy and stress are their means, and any pair of numbers is in the order of the terminations.", "The slab is bare and stoichiometric. A learned potential (PET-OMat) chose its cut.", "The remaining notes are on the crystal's structure and ground state.", "The gap in r²SCAN+rVV10 is typically 20 to 30% too narrow, by our tests."], "caution": "Some of these results are doubtful; see the notes after them.", "structure": {"cell": {"a": 5.764, "c": 10.745}, "sites": [["Cd", "2a", 0, 0, 0], ["Ga", "2b", 0, 0, 0.5], ["Ga", "2c", 0, 0.5, 0.25], ["Se", "8g", 0.2399, 0.2251, 0.3611]], "relaxed_in": "r²SCAN+rVV10", "starting_structure": "a measured one from the Crystallography Open Database", "slab": {"atoms": 42, "thickness_A": 19.5, "surface_cell": {"a": 6.74, "b": 8.15, "gamma": 90.0}}}, "values": {"mean_surface_energy_J_per_m2": null, "ionisation_energy_eV": null, "electron_affinity_eV": null}, "ground_state": {"method": "r²SCAN+rVV10", "program": "dft", "energy_above_hull_meV_per_atom": 0, "magnetic_order": "none"}, "notes_on_the_results": {"notes": ["As cut, the slab has an electric field inside, from a polar cut or from charge that passes between its sides, and it wasn't relaxed. Another termination of this face needn't have one. Such a field tilts a slab's levels, and makes its energy depend on its thickness. So its figures are unreliable, and none is given as a value.", "The remaining notes are on the crystal's structure and ground state.", "Only estimates put some other structures of this formula higher, so one may still be lower. They rest partly on a stored DFT result in the DFT code's r²SCAN+D4, shifted by a fit to the scale of the DFT code's r²SCAN+rVV10, and partly on a structure that a learned potential relaxed, and DFT didn't."], "on_the_method": {"known_error": "None applies, since it gives no value."}}, "run_times": {"this_property": ["The learned potential PET-OMat, first guess at the structure, which DFT may not use (7 atoms): 10 s on 4 vCPUs (Intel Xeon).", "The learned potential PET-OMat, screening and relaxations of candidate slabs, 6 runs (at most 128 atoms): from 60 s (1 face) to 3.5 min (13 faces) on 16 vCPUs, summing to 9.6 min.", "r²SCAN+rVV10 single point, 17 runs: from 10 s (7 atoms, 64 k-points) to 15 min (63 atoms, 8 k-points, cell with vacuum) on 4 vCPUs, summing to 35 min.", "r²SCAN+rVV10 single point, 19 runs: from 20 s (7 atoms, 1,296 k-points) to 7.9 min (84 atoms, 35 k-points, cell with vacuum) on 16 vCPUs, summing to 42 min.", "r²SCAN+rVV10 single point, 2 runs: 6 s (14 atoms, 660 k-points) and 18 s (126 atoms, 20 k-points, cell with vacuum) on one H100 GPU.", "r²SCAN+rVV10 relaxation in a fixed cell, 6 runs (cell with vacuum): from 60 s (63 atoms, 6 k-points, 7 steps) to 3.1 min (84 atoms, 4 k-points, 6 steps) on 16 vCPUs, summing to 9.5 min.", "r²SCAN+rVV10 single point with band energies, 3 runs (cell with vacuum): from 1.7 min (42 atoms, 8 k-points, bands at 18 k-points) to 9.5 min (84 atoms, 6 k-points, bands at 17 k-points) on 16 vCPUs, summing to 15 min.", "r²SCAN+rVV10 single point with band energies (7 atoms, 4×4×4 k-mesh, bands at 1 k-point): 5 s on 4 vCPUs (Intel Xeon 6975P-C).", "HSE06 single point (7 atoms, 4×4×4 k-mesh): 20 s on 16 vCPUs (AMD EPYC).", "HSE06 single point, 3 runs (cell with vacuum): from 2.1 min (28 atoms, 6 k-points) to 2.5 min (56 atoms, 2 k-points) on 16 vCPUs (Intel Xeon), summing to 6.9 min.", "Together these used 25 vCPU-hours and 24 s of an H100.", "These runs were for 9 cuts of its faces together."]}}